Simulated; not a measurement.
{"formula": "Y3CuGeS7", "space_group": "P6_3", "property": "point defect", "of": {"defect": "Yb on Y's site"}, "method": {"name": "r²SCAN supercell at one k-point, searched from several starting structures in PBEsol, corrected for its size, and set against HSE06's band edges", "program": "VASP 6.6.1, with our DFT code for the band edges and the permittivity, and pydefect 0.10.1 for the correction", "known_error": "Levels of a 4f shell weren't checked against measurement, but in r²SCAN Eu's lay 1.1 and 2.9 eV nearer the valence band, in two crystals, than an empirical model of spectra puts them; formation energies were 0.5 eV off for Schottky and Frenkel pairs, nearly all in halides, and a like calculation of neutral oxygen vacancies was 0.8 eV off."}, "notes": ["Charges from +1 to −1 were calculated, in a supercell of 48 atoms whose images lie 9.8 Å apart. There, at one mean-value k-point, away from Γ, VASP relaxed nine defect structures with PBEsol, and then, with r²SCAN, the best at each charge that the defect held. A relaxation stops, often at its first step in the second functional, once it is predicted to gain under 4 meV more in the first or 8 meV in the second, and that gain is counted. One that runs out of steps may have up to 50 meV left. The size correction (after Kumagai and Oba) uses a static permittivity of 14.6 to 16.4 by axis.", "Only the nearest neighbours are listed, so longer bonds may be left out.", "The remaining notes are on the crystal's structure and ground state.", "r²SCAN puts Cu's and Ag's filled d levels too high, so such a compound's gap is typically 0.6 to 1.1 eV too narrow, and can close."], "caution": "Some of these results are doubtful; see the notes after them.", "values": {"stable_charges": null, "transition_levels": null, "formation_energy_with_fermi_level_at_valence_band_top_eV": null, "formation_energy_with_fermi_level_in_mid_gap_eV": null}, "structure": {"cell": {"a": 9.844, "c": 5.855}, "sites": [["Y", "6c", 0.1359, 0.3582, 0], ["Cu", "2a", 0, 0, 0.0673], ["Ge", "2b", "1/3", "2/3", 0.4185], ["S", "2b", "1/3", "2/3", 0.7929], ["S", "6c", 0.0987, 0.577, 0.2593], ["S", "6c", 0.1013, 0.2581, 0.5462]], "relaxed_in": "r²SCAN", "starting_structure": "a calculated one from the Materials Project"}, "ground_state": {"method": "r²SCAN", "program": "our DFT code", "energy_above_hull_meV_per_atom": 0, "magnetic_order": "none"}, "notes_on_the_results": {"notes": ["The band edges are HSE06's, by our DFT code, 2.9 eV apart. Aligned by the mean electrostatic potential, HSE06's valence-band top lies 0.52 eV below r²SCAN's, and its conduction-band bottom 0.19 eV above r²SCAN's, whose gap is 2.15 eV with the supercell's settings. Unless it is said below, a deep level stays put while those edges move, so its depth changes by that edge's shift.", "The defect's levels aren't settled, since at a charge of +1 and 0 a run didn't finish or didn't settle.", "The study goes on without counting those runs of the defect, so none of the numbers below is settled. That leaves no calculated state at a charge of +1, though one there may be stable. It may lie far lower, so any formation energy below may be far too high, and any charge beyond those that were calculated is a guess. As the Fermi level rises through the gap, the defect's charge goes from 0 to −1. (0/−1) lies 1.49 eV above the valence-band top and 1.37 eV below the conduction-band bottom. A missing state could only deepen the acceptor level.", "At a charge of −1, it has 8 S at 2.79 to 3.39 Å and 1 Cu at 3.14 Å, where Y had 8 S at 2.74 to 3.31 Å and 1 Cu at 3.11 Å. At a charge of 0, with one unpaired electron and 65% of the atoms' spin on one Yb, it has 8 S at 2.76 to 3.38 Å and 1 Cu at 3.13 Å, where Y had 8 S at 2.74 to 3.31 Å and 1 Cu at 3.11 Å.", "Formation energy, not settled: 0.14 eV with the Fermi level in mid-gap (0.14 eV at the valence-band top and −1.23 eV at the conduction-band bottom), under the conditions of growth that favour the defect most, with chemical potentials, counted from the elements at 0 K, of −5.22 eV for Yb and −6.06 eV for Y, in equilibrium with elemental S, solid GeS₂ from the Materials Project, solid Yb₈S₁₁ (structure by analogy) and solid Cu₃GeS₄ from Alexandria. Where the energy is below zero, the defect would form until it had moved the Fermi level.", "At a charge of −1 the defect can capture a hole from the valence-band top, which frees 1.49 eV. Its luminescence isn't settled, since its levels aren't, so these numbers are only for information. The atoms then move, by 1.4 amu^½ Å in mass-weighted distance, and give 0.17 eV to phonons, so the emission peaks at 1.32 eV. Of that relaxation, 0.13 eV is the correction for the cell's size, mostly for the ions' polarisation beyond it. The motion and its forces are only those within the cell. They relax too little within the cell for the phonons' energy to be told from noise, but by a classical estimate the band is 0.22 eV wide at half its height at 300 K. As it came, that energy is 31 meV, for a Huang–Rhys factor of 5.6, which is only for information. The two states' parabolas cross 2.5 eV up, which is the classical barrier to capture without light. Any error in HSE06's gap passes into these energies.", "At a charge of +1 and 0 at least one starting structure didn't settle, or rearranged the whole cell, and is left out. Where Yb has a partly filled d or f shell, its levels are less sure, since r²SCAN misplaces such a shell. Spin–orbit coupling is left out, though it is strong in the f shell of Yb."]}, "run_times": {"this_property": ["Our DFT code, r²SCAN single point (24 atoms, 36 k-points): 18 s on 4 vCPUs (AMD EPYC).", "Our DFT code, HSE06 single point with band energies (24 atoms, 36 k-points, bands at 3 k-points): 3.8 min on 16 vCPUs (AMD EPYC).", "Our DFT code, r²SCAN single point with band energies (24 atoms, 45 k-points, bands at 4 k-points): 28 s on 4 vCPUs (AMD EPYC).", "Our DFT code, r²SCAN DFPT Γ-point phonons, permittivity and Born charges with their ground state (24 atoms, 45 k-points, further k-points of its own for the field's response): 2.0 min on 16 vCPUs (AMD EPYC).", "pydefect, finite-size charge corrections, 9 runs: 2 to 4 s each on 4 vCPUs, summing to 23 s.", "Its runs, timed or not, include those on the perfect crystal, and any on an element, but not those behind its hull of competing phases."]}}